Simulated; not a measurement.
{"formula": "TaRu2Zn", "space_group": "Fm-3m", "property": "orbital make-up of the electronic states", "method": {"name": "r²SCAN, with Löwdin's projections of the states", "program": "our DFT code", "known_error": "In our tests on 61 crystals, our DFT code and VASP agreed within 0.05 eV on a centre and 1 point on a share nine times in ten, but another choice of orbitals often changes a share by 10 to 60% of itself, and typically moves a centre by 0.1 eV, or by 0.3 for an early metal's d and 0.7 for a metal's p."}, "notes": ["Our DFT code projects the states on free atoms' orbitals, made orthogonal by Löwdin's method, and our own script averages over energy, so counts and shares are approximate.", "A shell's centre is the mean energy of the middle 80% of its filled states, over all its element's atoms, and its marks are the means around their 10% and 90% points. Its count includes its share of the bonds, so a formally empty shell has one too.", "In our tests against measurement (in arXiv:1505.05245 and arXiv:2007.11150), r²SCAN put the d states of Zn and Cd 1.6 to 3.2 eV too high.", "Energies are from the Fermi level, and states are counted down to −12 eV, or −17 for Ta 5d and Zn 3d. A shell may have gaps between its marks, so its centre is a mean and needn't be a level. Weight in a distant band can pull a mark far out, and the centre too.", "Densities of states are of both spins, and are converged to about 5%, except beside narrow peaks and in dips. Those at the Fermi level are averaged over about 0.1 eV, so beside a steep edge they take in its tail.", "The rest of the states lies in shells that aren't named, such as most elements' outer s, or in no orbital, as between the atoms. Most metals' empty p shells aren't projected on, so their neighbours' counts and shares take in part of that weight.", "These states are calculated without spin–orbit coupling, which would split Ta 5d."], "structure": {"cell": {"a": 6.142}, "sites": [["Ta", "4a", 0, 0, 0], ["Ru", "8c", 0.25, 0.25, 0.25], ["Zn", "4b", 0.5, 0.5, 0.5]], "relaxed_in": "r²SCAN", "starting_structure": "a calculated one from the Open Quantum Materials Database"}, "values": {"filled_shells": {"Ta 5d": {"electrons_per_atom": 3.8, "centre_eV": -2.75, "lower_mark_eV": -5.2, "upper_mark_eV": -0.8}, "Ru 4d": {"electrons_per_atom": 7.5, "centre_eV": -2.19, "lower_mark_eV": -4.5, "upper_mark_eV": -0.5}, "Zn 3d": {"electrons_per_atom": 9.9, "centre_eV": -6.75, "lower_mark_eV": -6.9, "upper_mark_eV": -6.0}}, "states_at_the_fermi_level_per_eV_per_atom": 0.83, "mean_states_per_eV_per_atom_in_ranges_from_the_fermi_level": {"−1.5 to 0 eV": 1.23, "−0.3 to 0 eV": 1.14, "0 to 0.3 eV": 0.53, "0 to 1.5 eV": 0.18}, "shares_at_the_fermi_level_percent": {"Ru 4d": 67, "Ta 5d": 13, "Zn 3d": 1, "the rest": 19}, "states_at_the_fermi_level_per_eV_per_atom_of_its_element": {"Ta 5d": 0.44, "Ru 4d": 1.11, "Zn 3d": 0.034}}, "ground_state": {"method": "r²SCAN", "program": "our DFT code", "energy_above_hull_meV_per_atom": 8, "magnetic_order": "none"}, "notes_on_the_results": {"notes": ["Within 1.5 eV of the Fermi level the density of states, per eV and atom and averaged over about 0.1 eV, is highest (1.67) at −1.35 eV. It stays above half of that from −1.83 to −0.68 eV, which reaches beyond those 1.5 eV. Within 1.5 eV of the Fermi level it is lowest (0.028) at +1.20 eV.", "The remaining notes are on the crystal's structure and ground state.", "The crystal lies 8 meV per atom above another structure of this formula, one from OQMD in space group P4/mmm."]}, "run_times": {"this_property": ["Our DFT code, r²SCAN single point with density of states (4 atoms, 10×10×10 k-mesh, 19×19×19 k-mesh for the density of states): 19 s on 4 vCPUs (Intel Xeon)."]}}